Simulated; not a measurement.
{"formula": "La4Au2In5", "space_group": "P2/m", "property": "Bader charges", "method": {"name": "r²SCAN, with Bader's analysis of the density", "program": "our DFT code", "known_error": "In our tests on over 100 crystals, our DFT code's and VASP's mean charges of an element differed by 0.01 e in the median, and by about 0.3 e at most, in perchlorates, where our DFT code's match a calculation with all the electrons."}, "notes": ["Sites are numbered by element in the order of the structure's list, and are given only where an element's atoms differ by 0.05 e or more.", "A Bader charge is not an oxidation state: in a salt it's usually smaller, and in an alloy it also counts how the atoms share the space.", "Our own script averages the atoms' charges, and gives any maximum of the density on a bond between two like atoms of a non-metal or metalloid to those atoms.", "Electrons between the atoms, as in an electride, count as an atom's unless the density has a maximum there.", "The values leave out spin–orbit coupling."], "values": {"mean_charges_e": {"La": 1.39, "Au": -1.25, "In": -0.61}, "charges_of_unlike_sites_e": {"La1": 1.43, "La2": 1.35}, "mean_basin_volumes_Å3": {"La": 24.2, "Au": 27.6, "In": 31.5}}, "structure": {"cell": {"a": 7.983, "b": 3.782, "c": 10.281, "beta": 94.61}, "sites": [["La", "2m", 0.2499, 0, 0.5551], ["La", "2m", 0.3301, 0, 0.1277], ["Au", "2n", 0.4353, 0.5, 0.3628], ["In", "1b", 0, 0.5, 0], ["In", "2n", 0.0508, 0.5, 0.3011], ["In", "2n", 0.3066, 0.5, 0.8406]], "relaxed_in": "r²SCAN", "starting_structure": "a calculated one from the Alexandria database"}, "ground_state": {"method": "r²SCAN", "program": "our DFT code", "energy_above_hull_meV_per_atom": 89, "magnetic_order": "none"}, "run_times": {"this_property": ["Our DFT code, r²SCAN single point with Bader charges (11 atoms, 280 k-points): 24 s on 16 vCPUs (Intel Xeon)."]}}